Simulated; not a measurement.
{"formula": "Ta2C", "space_group": "P-3m1", "property": "dilute substitutional solute", "of": {"solute": "O", "on_the_site_of": "C"}, "method": {"name": "r²SCAN supercell, relaxed in a fixed cell and corrected for its strain", "program": "dft", "known_error": "In pure non-magnetic metals, plain r²SCAN missed 22 measured heats of solution by 0.13 eV on average and up to 0.5, 32 changes of volume by 0.6 Å³ and up to 3.8, with transition metals' the worst, and 18 bindings with a vacancy by 0.07 eV and up to 0.2, and all three heats at saturation were 0.3 to 0.7 eV too high; no compound was checked."}, "notes": ["One atom of O took the place of one of C in a supercell of 54 atoms that repeats every 9.3 Å, and the atoms were relaxed in the fixed cell.", "No site between the atoms was calculated. Each relaxation kept its starting symmetry, so a lower form with less would have been missed. Zero-point motion and the entropy of vibrations are left out.", "The values leave out spin–orbit coupling."], "caution": "The crystal's structure or ground state is in some doubt; see the notes after the results.", "structure": {"cell": {"a": 3.11, "c": 4.943}, "sites": [["Ta", "2d", "1/3", "2/3", 0.2534], ["C", "1a", 0, 0, 0]], "relaxed_in": "r²SCAN", "starting_structure": "a measured one from the Crystallography Open Database"}, "values": {"replaces": "C", "heat_of_solution_from_its_element_eV": -3.34, "chemical_potential_of_the_replaced_atom_for_that_heat_from_its_element_eV": -2.09, "heat_of_solution_at_saturation_eV": 1.03, "change_of_volume_Å3_per_solute_atom": -1.7, "strongest_binding_with_a_neighbouring_vacancy_that_is_not_rare_at_that_chemical_potential_eV": 0.29, "that_vacancy_is_of": "C"}, "ground_state": {"method": "r²SCAN", "program": "dft", "energy_above_hull_meV_per_atom": 0, "magnetic_order": "none"}, "notes_on_the_results": {"notes": ["Its heat of solution on C is −3.34 eV, counted from O₂ molecules, so dissolving it gives off heat. That is for the growth of the host that favours the solute most, with a chemical potential, counted from the element at 0 K, of −2.09 eV for C, in equilibrium with elemental Ta. At saturation the heat on C is 1.03 eV, with chemical potentials, counted from the elements at 0 K, of −4.37 eV for O and −2.09 eV for C, in equilibrium with elemental Ta and solid Ta₄O₅ (structure by analogy). That heat depends on how stable solid Ta₄O₅ really is, for which only a predicted structure was used. The higher that is, the less dissolves there. The other elements' sites weren't calculated, and may be cheaper.", "Relaxing moves the nearest atoms: 6 Ta by 0.05 Å outwards on average. By the cell's stress and the host's bulk modulus, each atom of O would shrink the crystal by 1.7 Å³, or 12% of a mean atom's volume. No moment was put on the solute.", "Its binding energy with a vacancy of C at 3.11 Å is 0.29 eV, so they attract. There the O, which is on C, moves 0.01 Å away from the empty site. With other neighbours it is 1.65 eV for Ta at 2.19 Å. Each is counted from the solute and the vacancy in cells of their own, with every cell corrected for its strain. A lone vacancy takes 1.42 eV on C and 5.45 eV on Ta, in the growth for which the heat of solution is given. A kind that takes over 0.3 eV more than the cheapest is rare, and its binding doesn't count.", "The remaining notes are on the crystal's structure and ground state.", "Learned potentials relaxed some other structures of this formula and put them higher, and DFT didn't calculate them, so one may still be lower."]}, "run_times": {"this_property": ["Choice of a supercell: 4 s on 16 vCPUs (Intel Xeon).", "r²SCAN single point, 3 runs (3 atoms, 4,374 k-points): 35 to 93 s each on 4 vCPUs, summing to 2.8 min.", "r²SCAN single point, 10 runs: from 26 s (53 atoms, 3×3×3 k-mesh, spin-polarised) to 3.8 min (53 atoms, 243 k-points) on 16 vCPUs (AMD EPYC), summing to 15 min.", "r²SCAN relaxation in a fixed cell, 10 runs (3×3×3 k-mesh): from 18 s (54 atoms, 4 steps) to 62 s (53 atoms, 5 steps) on 16 vCPUs (AMD EPYC), summing to 5.6 min.", "Together these used 5.7 vCPU-hours.", "Its runs, timed or not, include those on the perfect crystal, but not any shared ones behind its elements' energies and its competing phases."]}}